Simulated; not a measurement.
{"material": "amorphous SiO₂/largely crystalline HfO₂ with an oxide layer of 50% Ce and 50% Ga", "family": "dipole layers between amorphous silica and largely crystalline hafnia", "design": {"dopant": "Ce", "codopant": "Ga", "share": 50}, "added_cations_1e14_per_cm2": {"Ce": 3.63, "Ga": 3.63}, "method": "Learned potentials made this structure. NEP89 quenched the two films, and PET-MAD relaxed them, and then, with every mass set to 25 u, melted the middle of the stack at 5000 K, held it at 3200 K for 4.5 ps, cooled it to 1400 K in 9 ps and then to 100 K, and relaxed it. r²SCAN at 500 eV (PAW, Γ point, dipole correction) then relaxed it for up to 12 steps, towards 0.12 eV/Å. Atoms tagged 0 stayed where the potentials put them, and those tagged 2 moved as one body. The undoped stacks' and crystalline oxides' values were calculated beforehand in the DFT code, with the same PAW files. A threshold shift is the vacuum step of a blank, which is the same stack with a layer of HfO₂, less this stack's.", "check_against_measurements": "This method missed its check: for six elements, differences between mean shifts were 0.32 V off, where 0.25 was allowed and predicting no change gives 0.44. That supports a large change's direction, and not its size. The other quantities are unchecked. No measured shift was compared for Ce. No measured shift was compared for Ga.", "limits": "There is no silicon channel, gate metal or fixed charge, and the layer was put at the interface by hand. The potentials have no explicit long-range electrostatics. PET-MAD's energies favour large dipoles more than r²SCAN's do, so it probably exaggerates differences between layers. The slab's free faces can set its gap. The melt's height is fixed by an assumed volume for each oxide, which the added thickness mostly repeats.", "note": "This is one small glass. Its step scatters from glass to glass by 0.6 to 1.2 V, depending on the layer, so only the mean of many is a prediction. A state's shares are as the DFT code divides it among the atoms, and another division would give other shares.", "zero_of_the_shifts": "The blank only adds HfO₂ to HfO₂, which should shift nothing, yet its vacuum step lies 0.26 ± 0.05 V from that of the stack with no layer, for an unknown cause. So the zero of these shifts is unsure by about that much, and those from the blank were mostly more negative than the measured ones. This layer's mean shift is negative from the blank and positive from the stack with no layer, so the calculation doesn't show which way it moves a threshold.", "threshold_shift_of_all_cells_V": {"mean": -0.253, "standard_error": 0.059, "cells": 126, "mean_from_the_stack_with_no_layer": 0.024}, "r2SCAN": {"vacuum_step_hafnia_less_silica_eV": -1.215, "slab_gap_eV": 1.658, "highest_filled_state_shares": {"Si": 0.01, "O": 0.7, "Hf": 0.0, "Ce": 0.29, "Ga": 0.0}, "lowest_empty_state_shares": {"Si": 0.0, "O": 0.04, "Hf": 0.0, "Ce": 0.96, "Ga": 0.0}, "threshold_shift_V": -0.702, "largest_force_left_eV_per_angstrom": 0.114, "dopants": {"Ce": {"effective_coordination_number": 3.98, "oxygen_bond_angstrom": 2.137, "share_of_its_oxygens_on_Si": 0.47, "share_of_its_oxygens_on_Hf": 0.4}, "Ga": {"effective_coordination_number": 4.45, "oxygen_bond_angstrom": 1.899, "share_of_its_oxygens_on_Si": 0.5, "share_of_its_oxygens_on_Hf": 0.61}}, "Si_O_Si_bridges": 41, "oxygens_on_one_Si": 14, "O_O_bonds": 0}, "structure_from_the_learned_potentials": {"cell_angstrom": [10.5, 10.5, 29.0], "elements": "Si Si O O Si O Si O O O O O Si O O O Si O O O O Si O O Si O O O O O Si O O O O O O Si O O Si O O O Si O O O O O O Si O Si O O O Si O Si Si O Si Si Si Si Si O Si O Si O O O O Hf O Hf O O Hf O O Hf Hf Hf O Hf Hf O Hf O O O O O O O O Hf Hf O O O Hf Hf O Hf O O O O O Hf O O Hf Hf O O O Hf O O O O O Hf O O O Hf Hf O O O O Hf Hf Hf O O O O Ce O O Ce O Ga O Ce O O Ce Ga O Ga O O O O O O O Ga", "tags": "1110110010101001010011110011100110001110111001110010000001111010000001102221222211111211211112222121222122122211211222111121112111222122112121211111111111111111111111", "positions_angstrom": [[8.55, 8.22, 11.0], [6.625, 3.91, 12.602], [9.64, 7.619, 9.96], [8.092, 8.083, 7.745], [0.084, 2.347, 8.976], [3.43, 2.807, 17.932], [3.524, 4.917, 7.77], [3.116, 3.634, 6.826], [3.697, 8.813, 17.68], [4.098, 6.416, 5.278], [0.562, 9.856, 13.579], [0.769, 2.7, 5.849], [3.307, 9.881, 16.475], [2.774, 8.664, 6.248], [2.64, 6.227, 7.411], [7.67, 1.63, 9.735], [5.498, 5.743, 5.911], [7.731, 3.101, 13.492], [1.29, 6.825, 5.323], [4.812, 10.078, 5.842], [3.541, 7.317, 10.417], [4.093, 5.802, 10.36], [8.609, 10.446, 14.318], [3.141, 1.492, 10.573], [6.309, 0.128, 6.037], [5.06, 5.32, 7.417], [4.918, 7.746, 12.576], [3.881, 5.036, 11.767], [3.341, 4.73, 9.365], [6.863, 2.955, 7.48], [2.055, 2.389, 6.805], [5.142, 1.672, 9.22], [1.682, 0.344, 19.861], [10.346, 6.828, 7.664], [1.585, 2.335, 8.364], [8.13, 5.674, 8.758], [2.836, 9.235, 15.042], [8.774, 0.557, 10.287], [2.646, 0.864, 13.572], [6.619, 6.899, 5.854], [9.536, 10.061, 13.072], [10.058, 0.822, 9.316], [7.444, 7.048, 11.02], [3.594, 10.123, 8.278], [2.75, 7.057, 6.017], [7.435, 4.37, 11.181], [5.633, 5.729, 9.887], [4.55, 9.766, 10.649], [6.418, 1.572, 5.277], [9.166, 7.465, 5.423], [9.345, 0.706, 11.847], [3.431, 10.082, 6.671], [10.021, 4.987, 5.912], [7.791, 7.989, 6.137], [2.642, 0.963, 6.307], [6.151, 4.342, 5.303], [6.517, 0.387, 7.622], [1.916, 2.299, 13.818], [2.124, 0.425, 16.899], [4.062, 0.496, 9.658], [2.173, 9.802, 13.645], [9.66, 3.036, 7.832], [7.202, 5.671, 10.178], [9.029, 7.041, 8.584], [10.364, 6.546, 6.053], [6.956, 3.012, 5.847], [6.589, 1.735, 8.507], [8.534, 3.008, 5.45], [9.867, 3.431, 6.258], [6.134, 5.197, 13.412], [3.968, 8.498, 11.503], [7.341, 9.453, 5.584], [5.924, 7.491, 23.716], [8.316, 9.24, 21.709], [3.116, 0.49, 23.664], [5.454, 7.473, 18.09], [5.595, 2.241, 21.906], [9.733, 0.487, 22.195], [5.923, 0.491, 23.717], [3.066, 9.242, 21.707], [7.914, 5.732, 19.595], [0.005, 3.247, 10.286], [0.899, 2.167, 18.407], [2.568, 2.236, 19.69], [5.344, 3.975, 18.338], [7.067, 9.24, 23.294], [4.196, 7.49, 19.911], [0.083, 7.418, 18.603], [4.482, 7.491, 22.19], [3.932, 5.718, 17.851], [7.974, 2.322, 19.538], [9.441, 0.548, 19.907], [5.614, 0.172, 14.012], [5.595, 5.74, 21.904], [3.066, 2.242, 21.708], [0.674, 0.487, 23.72], [3.066, 5.744, 21.708], [1.335, 5.894, 18.067], [8.364, 3.992, 23.669], [2.753, 5.762, 19.607], [1.819, 5.738, 23.295], [5.923, 3.992, 23.718], [0.344, 9.239, 21.907], [6.222, 2.182, 18.252], [7.069, 5.74, 23.295], [1.819, 2.238, 23.295], [6.46, 5.678, 18.059], [7.068, 2.24, 23.295], [0.674, 3.989, 23.723], [3.114, 3.99, 23.663], [1.596, 4.072, 19.841], [9.356, 7.471, 20.157], [8.316, 2.242, 21.71], [2.756, 9.122, 19.588], [8.921, 2.914, 17.765], [3.116, 7.491, 23.666], [9.731, 7.488, 22.195], [4.483, 3.992, 22.191], [6.962, 0.523, 19.937], [1.257, 8.97, 18.139], [4.165, 4.048, 20.042], [0.091, 4.145, 18.347], [0.344, 5.739, 21.908], [0.342, 2.346, 14.155], [5.329, 2.874, 12.377], [6.877, 7.529, 19.643], [0.343, 2.239, 21.91], [3.177, 4.76, 16.165], [9.301, 5.811, 18.122], [4.152, 0.456, 19.811], [0.675, 7.488, 23.72], [1.82, 9.237, 23.294], [9.732, 3.988, 22.196], [6.408, 9.423, 18.037], [8.365, 7.491, 23.669], [8.365, 0.489, 23.667], [6.86, 3.996, 19.855], [7.946, 9.279, 19.607], [4.483, 0.492, 22.192], [0.203, 0.172, 18.327], [5.594, 9.241, 21.904], [7.021, 1.284, 15.922], [8.316, 5.743, 21.71], [5.005, 3.861, 16.181], [9.907, 3.684, 12.261], [4.659, 0.304, 16.452], [9.253, 9.055, 18.095], [5.272, 2.005, 14.813], [9.072, 8.618, 12.46], [2.016, 2.235, 16.789], [3.398, 5.872, 14.65], [8.962, 2.046, 15.552], [2.664, 9.004, 12.341], [2.897, 2.794, 15.07], [6.7, 9.545, 15.479], [3.637, 3.012, 11.504], [10.069, 0.735, 16.51], [4.574, 6.096, 13.298], [1.606, 7.443, 20.06], [1.219, 3.904, 16.526], [2.105, 3.224, 12.523], [5.864, 7.79, 16.094], [10.021, 5.465, 12.551], [9.409, 3.978, 20.078], [8.061, 9.605, 10.282], [5.558, 0.504, 18.599]]}, "structure_after_r2SCAN": {"cell_angstrom": [10.5, 10.5, 29.0], "elements": "Si Si O O Si O Si O O O O O Si O O O Si O O O O Si O O Si O O O O O Si O O O O O O Si O O Si O O O Si O O O O O O Si O Si O O O Si O Si Si O Si Si Si Si Si O Si O Si O O O O Hf O Hf O O Hf O O Hf Hf Hf O Hf Hf O Hf O O O O O O O O Hf Hf O O O Hf Hf O Hf O O O O O Hf O O Hf Hf O O O Hf O O O O O Hf O O O Hf Hf O O O O Hf Hf Hf O O O O Ce O O Ce O Ga O Ce O O Ce Ga O Ga O O O O O O O Ga", "tags": "1110110010101001010011110011100110001110111001110010000001111010000001102221222211111211211112222121222122122211211222111121112111222122112121211111111111111111111111", "positions_angstrom": [[8.438, 8.283, 10.918], [6.536, 4.027, 12.564], [9.593, 7.607, 9.989], [8.092, 8.083, 7.745], [0.092, 2.386, 8.985], [2.915, 3.108, 17.533], [3.524, 4.917, 7.77], [3.116, 3.634, 6.826], [3.465, 8.839, 17.427], [4.098, 6.416, 5.278], [0.387, 9.794, 13.471], [0.769, 2.7, 5.849], [3.12, 9.978, 16.304], [2.774, 8.664, 6.248], [2.64, 6.227, 7.411], [7.665, 1.697, 9.728], [5.498, 5.743, 5.911], [7.668, 3.234, 13.432], [1.29, 6.825, 5.323], [4.812, 10.078, 5.842], [3.53, 7.369, 10.325], [4.042, 5.846, 10.337], [8.473, 10.49, 14.273], [3.114, 1.538, 10.514], [6.309, 0.128, 6.037], [5.06, 5.32, 7.417], [4.78, 7.803, 12.588], [3.81, 5.129, 11.753], [3.305, 4.728, 9.364], [6.863, 2.955, 7.48], [2.055, 2.389, 6.805], [5.139, 1.68, 9.207], [1.321, 0.367, 19.583], [10.346, 6.828, 7.664], [1.585, 2.335, 8.364], [8.13, 5.674, 8.758], [2.634, 9.384, 14.875], [8.753, 0.606, 10.252], [2.38, 0.911, 13.263], [6.619, 6.899, 5.854], [9.373, 10.083, 13.015], [10.069, 0.87, 9.338], [7.294, 7.155, 10.881], [3.594, 10.123, 8.278], [2.75, 7.057, 6.017], [7.404, 4.501, 11.185], [5.566, 5.699, 9.836], [4.524, 9.807, 10.653], [6.418, 1.572, 5.277], [9.166, 7.465, 5.423], [9.217, 0.719, 11.821], [3.431, 10.082, 6.671], [10.021, 4.987, 5.912], [7.791, 7.989, 6.137], [2.642, 0.963, 6.307], [6.151, 4.342, 5.303], [6.517, 0.387, 7.622], [1.679, 2.347, 13.518], [2.101, 0.548, 16.953], [4.043, 0.519, 9.643], [1.99, 9.847, 13.442], [9.66, 3.036, 7.832], [7.128, 5.73, 10.113], [9.029, 7.041, 8.584], [10.364, 6.546, 6.053], [6.956, 3.012, 5.847], [6.589, 1.735, 8.507], [8.534, 3.008, 5.45], [9.867, 3.431, 6.258], [6.016, 5.283, 13.403], [3.892, 8.532, 11.452], [7.341, 9.453, 5.584], [5.573, 7.551, 23.374], [7.965, 9.3, 21.367], [2.765, 0.55, 23.322], [5.171, 7.51, 17.787], [5.244, 2.301, 21.563], [9.382, 0.547, 21.852], [5.572, 0.551, 23.375], [2.715, 9.302, 21.365], [7.615, 5.785, 19.256], [-0.01, 3.335, 10.255], [0.546, 2.236, 18.216], [2.262, 2.304, 19.324], [5.028, 4.077, 18.009], [6.716, 9.3, 22.952], [3.874, 7.544, 19.619], [-0.199, 7.464, 18.206], [4.131, 7.551, 21.848], [3.678, 5.799, 17.575], [7.607, 2.368, 19.228], [9.092, 0.587, 19.57], [5.343, 0.292, 13.833], [5.244, 5.8, 21.562], [2.715, 2.302, 21.365], [0.323, 0.547, 23.378], [2.715, 5.804, 21.366], [1.126, 5.888, 17.599], [8.013, 4.052, 23.326], [2.455, 5.806, 19.284], [1.468, 5.798, 22.953], [5.572, 4.052, 23.376], [-0.007, 9.299, 21.565], [5.843, 2.253, 17.937], [6.718, 5.8, 22.953], [1.468, 2.298, 22.952], [6.204, 5.732, 17.706], [6.717, 2.3, 22.953], [0.323, 4.049, 23.38], [2.763, 4.05, 23.321], [1.246, 4.172, 19.553], [9.069, 7.551, 19.773], [7.964, 2.302, 21.368], [2.432, 9.185, 19.263], [8.603, 2.865, 17.459], [2.764, 7.551, 23.324], [9.38, 7.548, 21.853], [4.132, 4.052, 21.848], [6.616, 0.567, 19.615], [0.972, 9.022, 17.766], [3.826, 4.075, 19.706], [-0.227, 4.185, 18.06], [-0.008, 5.798, 21.566], [0.085, 2.408, 13.731], [5.267, 2.98, 12.288], [6.577, 7.579, 19.33], [-0.008, 2.299, 21.568], [2.623, 4.782, 16.054], [9.028, 5.851, 17.789], [3.812, 0.539, 19.462], [0.324, 7.548, 23.377], [1.469, 9.297, 22.952], [9.38, 4.048, 21.854], [6.153, 9.46, 17.724], [8.014, 7.551, 23.327], [8.014, 0.549, 23.325], [6.522, 4.068, 19.522], [7.655, 9.339, 19.262], [4.132, 0.552, 21.85], [-0.076, 0.232, 18.036], [5.243, 9.301, 21.562], [6.837, 1.396, 15.667], [7.964, 5.802, 21.368], [4.673, 3.913, 15.896], [9.865, 4.077, 12.141], [4.501, 0.358, 16.269], [8.976, 9.155, 17.72], [5.005, 2.149, 14.712], [8.818, 8.666, 12.423], [1.408, 2.182, 16.405], [3.107, 5.85, 14.543], [8.756, 2.178, 15.26], [2.514, 9.006, 12.186], [2.509, 2.779, 14.886], [6.428, 9.619, 15.207], [3.584, 3.101, 11.376], [10.289, 1.025, 16.122], [4.418, 6.152, 13.334], [1.271, 7.463, 19.656], [0.615, 3.883, 16.144], [2.024, 3.348, 12.326], [5.568, 7.854, 15.784], [9.997, 5.749, 12.803], [9.04, 4.038, 19.737], [8.052, 9.654, 10.138], [5.244, 0.542, 18.26]]}, "run_times": ["melt and quench of 2 cells with the learned potential PET-MAD, 64 runs (166 atoms): 2,570 to 5,156 s each on 4 vCPUs (AMD EPYC, Intel Xeon).", "r²SCAN relaxation, 128 runs (166 atoms): 388 to 4,850 s each on 16 vCPUs (AMD EPYC, Intel Xeon).", "HSE06 single point, 4 runs (166 atoms): 879 to 1,239 s each on 16 vCPUs (AMD EPYC, Intel Xeon)."]}